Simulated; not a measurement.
{"formula": "ScRhSi2", "space_group": "Pnma", "property": "Raman spectrum", "method": {"name": "harmonic modes at Γ, from force constants by perturbation theory in r²SCAN", "program": "The DFT code, with our own scripts for the modes and their symmetries", "known_error": "In our tests on 8 metals, half of 23 measured Raman lines were met within 2.1%, but three were 13 to 15% off."}, "notes": ["Only a few kinds of bond are examined in naming a mode's motion, so it may also stretch others.", "The lines' areas aren't calculated.", "The k-points can move a metal's low modes far: in our tests a denser mesh raised one by half in one metal, and made a large imaginary one real in another."], "caution": "Some of these results are doubtful; see the notes after them.", "structure": {"cell": {"a": 6.308, "b": 4.025, "c": 9.52}, "sites": [["Sc", "4c", 0.239, 0.25, 0.3179], ["Rh", "4c", 0.0838, 0.25, 0.5991], ["Si", "4c", 0.2324, 0.25, 0.0284], ["Si", "4c", 0.4556, 0.25, 0.6579]], "relaxed_in": "r²SCAN", "starting_structure": "a measured one from the Crystallography Open Database"}, "values": {"lines_allowed_by_symmetry": 24, "strongest_line_cm-1": null, "strongest_line_percent_of_area": null, "strongest_line_efficiency_1e-9_per_cm_per_sr": null, "total_efficiency_1e-9_per_cm_per_sr": null, "lines": [{"frequency_cm-1": 119, "symmetry": "Ag", "kinetic_energy_and_motion": "Rh 51%, Sc 35%"}, {"frequency_cm-1": 141, "symmetry": "B1g", "kinetic_energy_and_motion": "Sc 49%, Si 44%"}, {"frequency_cm-1": 143, "symmetry": "B3g", "kinetic_energy_and_motion": "Rh 87%"}, {"frequency_cm-1": 152, "symmetry": "B1g", "kinetic_energy_and_motion": "Rh 84%"}, {"frequency_cm-1": 158, "symmetry": "Ag", "kinetic_energy_and_motion": "Rh 44%, Sc 42%"}, {"frequency_cm-1": 167, "symmetry": "B2g", "kinetic_energy_and_motion": "Rh 94%"}, {"frequency_cm-1": 186, "symmetry": "Ag", "kinetic_energy_and_motion": "Sc 46%, Si 27%, Rh 27%"}, {"frequency_cm-1": 191, "symmetry": "B2g", "kinetic_energy_and_motion": "Rh 82%"}, {"frequency_cm-1": 207, "symmetry": "Ag", "kinetic_energy_and_motion": "Rh 61%, Sc 26%"}, {"frequency_cm-1": 209, "symmetry": "B3g", "kinetic_energy_and_motion": "Sc 71%, Si 29%"}, {"frequency_cm-1": 213, "symmetry": "B2g", "kinetic_energy_and_motion": "Sc 77%"}, {"frequency_cm-1": 250, "symmetry": "B3g", "kinetic_energy_and_motion": "Si 70%, Sc 27%"}, {"frequency_cm-1": 259, "symmetry": "B2g", "kinetic_energy_and_motion": "Sc 97%"}, {"frequency_cm-1": 277, "symmetry": "Ag", "kinetic_energy_and_motion": "Si 83%; stretches Rh–Si"}, {"frequency_cm-1": 282, "symmetry": "B2g", "kinetic_energy_and_motion": "Si 91%; stretches Rh–Si"}, {"frequency_cm-1": 285, "symmetry": "B1g", "kinetic_energy_and_motion": "Si 64%, Sc 35%"}, {"frequency_cm-1": 300, "symmetry": "B2g", "kinetic_energy_and_motion": "Si 97%"}, {"frequency_cm-1": 331, "symmetry": "Ag", "kinetic_energy_and_motion": "Si 86%; stretches Rh–Si and Si–Si"}, {"frequency_cm-1": 339, "symmetry": "B2g", "kinetic_energy_and_motion": "Si 88%; stretches Rh–Si"}, {"frequency_cm-1": 348, "symmetry": "Ag", "kinetic_energy_and_motion": "Si 80%, Sc 17%; stretches Rh–Si"}, {"frequency_cm-1": 353, "symmetry": "B3g", "kinetic_energy_and_motion": "Si 89%; stretches Rh–Si"}, {"frequency_cm-1": 360, "symmetry": "B1g", "kinetic_energy_and_motion": "Si 82%; stretches Rh–Si and Si–Si"}, {"frequency_cm-1": 419, "symmetry": "B2g", "kinetic_energy_and_motion": "Si 92%; stretches Rh–Si and Si–Si"}, {"frequency_cm-1": 420, "symmetry": "Ag", "kinetic_energy_and_motion": "Si 85%; stretches Si–Si and Rh–Si"}], "optical_modes_by_where_symmetry_allows_them": {"Raman": "8Ag + 4B1g + 8B2g + 4B3g", "infrared": "7B1u + 3B2u + 7B3u", "neither Raman nor infrared": "4Au"}}, "ground_state": {"method": "r²SCAN", "program": "dft", "energy_above_hull_meV_per_atom": 0, "magnetic_order": "none"}, "notes_on_the_results": {"notes": ["In r²SCAN the crystal has no gap, so any laser would be in resonance.", "A separate calculation of its harmonic spectrum, by frozen waves, found no imaginary mode at its own wavevectors."]}, "run_times": {"this_property": ["r²SCAN DFPT Γ-point phonons with their ground state (16 atoms, 360 k-points): 26 min on 16 vCPUs (AMD EPYC)."]}}